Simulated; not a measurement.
{"formula": "YMgRhAu", "space_group": "F-43m", "property": "relaxed structure and formation energy", "method": {"name": "r²SCAN", "program": "our DFT code", "known_error": "On alloys and other crystals with few anions or none in our tests, it missed measured formation enthalpies by 0.05 eV per atom and volumes by 1.5% on average. Its competing phases and elements may have used any of our builds. Put on one zero, their energies agreed within 0.13 meV per atom in nine of ten, but about one magnetic run in fifty ended in another state."}, "notes": ["A learned potential took the relaxation's first steps, and DFT finished it. No distortion of lower symmetry was looked for, except any that an order of spins or orbitals brings, so the crystal may be unstable against one.", "The values with spin–orbit coupling rest on a further run, with no atom moved. All the others leave it out. In our tests on six compounds, our DFT code and VASP differed by 0.01 eV per atom on average in the coupling's effect on the formation energy.", "The hull is built from a list of measured and predicted phases of these elements, in the same method. Most of those were relaxed by a learned potential and then loosely by DFT, which in a few left the potential's cell as it was.", "In our tests the cohesive energies of 22 transition metals missed by 0.4 eV per atom on average, and a compound carries its elements' errors in proportion.", "The states at the Fermi level are averaged over about 0.1 eV.", "The formation energy is relative to hcp Y (ferromagnetic in r²SCAN, unlike the real metal; the moments lower that metal by about 40 meV per Y atom), hcp Mg, fcc Rh and fcc Au.", "Our list of phases has no other structure of this formula, so none was compared."], "values": {"formation_energy_eV_per_atom": -0.687, "energy_above_hull_meV_per_atom": 78, "cohesive_energy_eV_per_atom": 4.36, "band_gap_eV": 0.0, "states_at_fermi_level_per_eV_per_atom": 0.58, "unenhanced_sommerfeld_coefficient_mJ_per_K2_per_mol_of_atoms": 1.36, "density_g_per_cm3": 9.01, "volume_Å3_per_atom": 19.04, "magnetic_order": "none", "formation_energy_with_spin_orbit_eV_per_atom": -0.697, "band_gap_with_spin_orbit_eV": 0.0, "states_at_fermi_level_with_spin_orbit_per_eV_per_atom": 0.58, "dimensions_of_bonding": 3, "is_polar": false, "nearest_neighbours_Å": {"Mg–Rh": 2.91, "Y–Au": 2.91, "Y–Rh": 2.91}, "neighbours": {"Y": "4 Rh at 2.91 Å, 4 Au at 2.91 Å and 6 Mg at 3.36 Å", "Mg": "4 Rh at 2.91 Å, 4 Au at 2.91 Å and 6 Y at 3.36 Å", "Rh": "4 Y at 2.91 Å, 4 Mg at 2.91 Å and 6 Au at 3.36 Å", "Au": "4 Y at 2.91 Å, 4 Mg at 2.91 Å and 6 Rh at 3.36 Å"}, "lowest_mixture_of_other_formulas": [{"formula": "YMgAu2", "space_group": "P6_3/mmc", "share_of_atoms": 0.438, "formation_energy_eV_per_atom": -0.819, "structure_is_from": "OQMD"}, {"formula": "Y3MgRh4", "space_group": "R-3m", "share_of_atoms": 0.375, "formation_energy_eV_per_atom": -0.796, "structure_is_from": "Alexandria"}, {"formula": "Mg3Rh2Au", "space_group": "Cmmm", "share_of_atoms": 0.188, "formation_energy_eV_per_atom": -0.576, "structure_is_from": "Alexandria"}], "energy_above_that_mixture_meV_per_atom": 78}, "structure": {"cell": {"a": 6.728}, "sites": [["Y", "4a", 0, 0, 0], ["Mg", "4b", 0.5, 0.5, 0.5], ["Rh", "4c", 0.25, 0.25, 0.25], ["Au", "4d", 0.75, 0.75, 0.75]], "relaxed_in": "r²SCAN", "before_relaxation": {"source": "a calculated one from the Alexandria database", "space_group": "F-43m", "cell": {"a": 6.782}, "sites": [["Y", "4a", 0, 0, 0], ["Mg", "4b", 0.5, 0.5, 0.5], ["Rh", "4c", 0.25, 0.25, 0.25], ["Au", "4d", 0.75, 0.75, 0.75]]}}, "notes_on_the_results": {"notes": ["No lower state came from starting with parallel or opposed spins."]}, "run_times": {"relaxation_and_ground_state": ["The learned potential PET-MAD, first guess at the structure, which DFT may not use (4 atoms): 9 s on 4 vCPUs (Intel Xeon).", "Our DFT code, r²SCAN single point, 8 runs: from 4 s (4 atoms, 432 k-points, light settings) to 17 s (8 atoms, 256 k-points, spin-polarised, light settings) on 4 vCPUs (Intel Xeon), summing to 66 s.", "Our DFT code, r²SCAN relaxation, 2 runs (4 atoms): 5 s (8×8×8 k-mesh, 2 steps) and 16 s (14×14×14 k-mesh, 4 steps) on 4 vCPUs (Intel Xeon).", "Our DFT code, r²SCAN single point with band energies (4 atoms, 8×8×8 k-mesh, bands at 108 k-points): 10 s on 4 vCPUs (Intel Xeon).", "Our DFT code, r²SCAN single point with density of states (4 atoms, 12×12×12 k-mesh): 11 s on 4 vCPUs (Intel Xeon).", "Our DFT code, r²SCAN+SOC single point with density of states (4 atoms, 12×12×12 k-mesh): 8 s on 16 vCPUs (Intel Xeon).", "Together these used 9.9 vCPU-minutes."]}}